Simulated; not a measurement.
{"formula": "Bi2NiMnO6", "space_group": "R3", "property": "electric field gradients and quadrupole couplings", "method": {"name": "r²SCAN+U (U = 2.4 eV on Ni and 1.7 eV on Mn)", "program": "our DFT code", "known_error": "In our tests on 74 crystals, none a known magnet or with a U, 83 quadrupole couplings lay typically 10% from the measured ones, but small ones can be far off, and in four salts with nearly degenerate d orbitals Fe's Mössbauer splittings were mostly 1.6 to 3 times too large."}, "notes": ["The gradients are for atoms at rest. Vzz is the tensor's principal value of largest size. A coupling is the size of eQVzz/h, for the isotope's tabulated quadrupole moment Q (Stone, IAEA, INDC(NDS)-0833, 2021, and for Bi arXiv:2503.19488). A site's number counts its element's sites in the structure's order. The gradients are calculated with harder PAW data than usual, which can change the gradients at elements other than Bi by about a tenth.", "Spin–orbit coupling is left out, which can move the gradients at and beside Bi. In our tests it moved some heavy elements' by next to nothing, and Bi's in Bi₂Se₃ by over half.", "The gradient at Ni is less sure than the known error says. In our repeats of gradients over 0.3 × 10²¹ V/m² that passed our other checks, our DFT code's and VASP's sizes differed by over a quarter at 17 of 48 sites of Ni and 12 of 44 of Ir, against 4% of all others.", "The gradients are those of the magnetic state, whose order, uneven filling of the orbitals or slight distortion can give a site a gradient or an asymmetry that the structure's symmetry forbids. Where it makes a site's atoms differ, the largest is given. An NQR line leaves out the hyperfine field of that order, which would split it.", "The remaining notes are on the crystal's structure and ground state.", "In our tests on oxides, the gap in r²SCAN with a U missed measured ones by 0.5 eV on average, and was about as often too wide as too narrow.", "r²SCAN+U can choose the wrong magnetic order, or give one to a crystal that really has none."], "caution": "The crystal's structure or ground state is in some doubt; see the notes after the results.", "values": {"sites": {"Bi1": {"Vzz_1e21_V_per_m2": -14.2, "asymmetry": 0.0, "Vzz_axis": "along c", "isotope": "209Bi", "quadrupole_coupling_size_MHz": 145, "highest_NQR_line_MHz": 24.2}, "Bi2": {"Vzz_1e21_V_per_m2": -23.9, "asymmetry": 0.0, "Vzz_axis": "along c", "isotope": "209Bi", "quadrupole_coupling_size_MHz": 244, "highest_NQR_line_MHz": 40.6}, "Ni": {"Vzz_1e21_V_per_m2": 0.08, "asymmetry": 0.0, "isotope": "61Ni", "quadrupole_coupling_size_MHz": 0.312, "highest_NQR_line_MHz": 0.156}, "Mn": {"Vzz_1e21_V_per_m2": 0.4, "asymmetry": 0.0, "isotope": "55Mn", "quadrupole_coupling_size_MHz": 3.16, "highest_NQR_line_MHz": 0.947}, "O1": {"Vzz_1e21_V_per_m2": 5.38, "asymmetry": 0.69, "isotope": "17O", "quadrupole_coupling_size_MHz": 3.33, "highest_NQR_line_MHz": 0.927}, "O2": {"Vzz_1e21_V_per_m2": 5.39, "asymmetry": 0.74, "isotope": "17O", "quadrupole_coupling_size_MHz": 3.34, "highest_NQR_line_MHz": 0.921}}}, "structure": {"cell": {"a": 5.507, "c": 13.533}, "sites": [["Bi", "3a", 0, 0, 0], ["Bi", "3a", 0, 0, 0.4987], ["Ni", "3a", 0, 0, 0.2246], ["Mn", "3a", 0, 0, 0.7196], ["O", "9b", 0.1052, 0.336, 0.7921], ["O", "9b", 0.1132, 0.7511, 0.2964]], "relaxed_in": "r²SCAN+U (U = 2.4 eV on Ni and 1.7 eV on Mn)", "starting_structure": "a calculated one from the Open Quantum Materials Database"}, "ground_state": {"method": "r²SCAN+U", "program": "our DFT code", "energy_above_hull_meV_per_atom": 17, "magnetic_order": "ferromagnetic"}, "notes_on_the_results": {"notes": ["By Löwdin's projections, Bi1's p orbital along the axis of Vzz holds 0.57 electrons, and the two across it 0.53 each on average; Bi2's p orbital along the axis of Vzz holds 0.58 electrons, and the two across it 0.53 each on average. These counts move charge from anions to cations, so they compare only between sites with like neighbours, and to about 0.03 electron. In our tests an imbalance of under 0.2 electron followed the gradient poorly.", "The remaining notes are on the crystal's structure and ground state.", "The gap depends on the magnetic order: on the k-points of the final runs in r²SCAN+U, an order with opposed spins at +17.9 meV per Ni or Mn atom has a gap about 0.3 eV wider than the given order's."]}, "run_times": {"this_property": ["Our DFT code, r²SCAN+U single point with electric field gradients (10 atoms, 8×8×8 k-mesh, spin-polarised, 800 eV cutoff): 61 s on 16 vCPUs (AMD EPYC).", "Our DFT code, r²SCAN+U single point (10 atoms, 8×8×8 k-mesh, spin-polarised): 33 s on 16 vCPUs (AMD EPYC).", "Together these used 25 vCPU-minutes."]}}